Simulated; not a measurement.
{"formula": "Mg2ZrAl", "space_group": "P4/mmm", "property": "electric field gradients and quadrupole couplings", "method": {"name": "r²SCAN", "program": "dft", "known_error": "In our tests on 74 crystals, 83 quadrupole couplings of various elements lay typically 10% from the measured ones, and within 25% four times in five, though small ones can be far off."}, "notes": ["The gradients are for atoms at rest. Vzz is the tensor's principal value of largest size. A coupling is the size of eQVzz/h, for the isotope's tabulated quadrupole moment Q (Stone, IAEA, INDC(NDS)-0833, 2021)."], "caution": "Some of these results are doubtful; see the notes after them.", "structure": {"cell": {"a": 4.2, "c": 4.523}, "sites": [["Mg", "2e", 0, 0.5, 0.5], ["Zr", "1a", 0, 0, 0], ["Al", "1c", 0.5, 0.5, 0]], "relaxed_in": "r²SCAN", "starting_structure": "a calculated one from the Alexandria database"}, "values": {"sites": {"Mg": {"Vzz_1e21_V_per_m2": 1.54, "asymmetry": 0.14, "isotope": "25Mg", "quadrupole_coupling_size_MHz": 7.41, "highest_NQR_line_MHz": 2.21}, "Zr": {"Vzz_1e21_V_per_m2": 3.42, "asymmetry": 0.0, "isotope": "91Zr", "quadrupole_coupling_size_MHz": 14.5, "highest_NQR_line_MHz": 4.36}, "Al": {"Vzz_1e21_V_per_m2": 2.56, "asymmetry": 0.0, "Vzz_axis": "along c", "isotope": "27Al", "quadrupole_coupling_size_MHz": 9.08, "highest_NQR_line_MHz": 2.73}}}, "ground_state": {"method": "r²SCAN", "program": "dft", "energy_above_hull_meV_per_atom": 53, "magnetic_order": "none"}, "notes_on_the_results": {"notes": ["By Löwdin's projections, Al's p orbital along the axis of Vzz holds 1.00 electrons, and the two across it 1.03 each on average. These counts move charge from anions to cations, so they compare only between sites with like neighbours, and to about 0.03 electron. In our tests an imbalance of under 0.2 electron followed the gradient poorly.", "At Mg and Zr, a coarser mesh of k-points may change the gradient by up to a quarter, or by 0.04 × 10²¹ V/m² where it is small."]}, "run_times": {"this_property": ["r²SCAN single point with electric field gradients (4 atoms, 12,274 k-points): 13 s on 16 vCPUs (AMD EPYC).", "r²SCAN single point with electric field gradients (4 atoms, 4,704 k-points): 15 s on 4 vCPUs (AMD EPYC).", "r²SCAN single point (4 atoms, 2,560 k-points): 9 s on 4 vCPUs (AMD EPYC).", "Together these used 5.1 vCPU-minutes."]}}